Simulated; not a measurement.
{"formula": "TeS2", "space_group": "Pbcn", "property": "orbital make-up of the electronic states", "method": {"name": "r²SCAN+rVV10, with Löwdin's projections of the states", "program": "our DFT code", "known_error": "In our tests on 61 crystals, our DFT code and VASP agreed within 0.05 eV on a centre and 1 point on a share nine times in ten, but another choice of orbitals often changes a share by 10 to 60% of itself, and typically moves a centre by 0.1 eV, or by 0.3 for an early metal's d and 0.7 for a metal's p."}, "notes": ["Our DFT code projects the states on free atoms' orbitals, made orthogonal by Löwdin's method, and our own script averages over energy, so counts and shares are approximate.", "A shell's centre is the mean energy of the middle 80% of its filled states, over all its element's atoms, and its marks are the means around their 10% and 90% points. Its count includes its share of the bonds, so a formally empty shell has one too.", "Energies are from the valence-band top, and states are counted down to −17 eV. A shell may have gaps between its marks, so its centre is a mean and needn't be a level. Weight in a distant band can pull a mark far out, and the centre too.", "The shares of the highest filled and the lowest empty state are means over any states that are degenerate with them. Those within 0.3 eV can differ, since a flatter band nearby can outweigh that state.", "The rest of the states lies in shells that aren't named, such as most elements' outer s, or in no orbital, as between the atoms.", "These states are calculated without spin–orbit coupling, which would split Te 5p.", "The remaining notes are on the crystal's structure and ground state.", "The gap in r²SCAN+rVV10 is typically 20 to 30% too narrow, by our tests."], "caution": "The crystal's structure or ground state is in some doubt; see the notes after the results.", "values": {"filled_shells": {"Te 5s": {"electrons_per_atom": 1.9, "centre_eV": -11.47, "lower_mark_eV": -15.3, "upper_mark_eV": -3.8}, "Te 5p": {"electrons_per_atom": 3.1, "centre_eV": null, "lower_mark_eV": null, "upper_mark_eV": -2.3}, "S 3p": {"electrons_per_atom": 4.5, "centre_eV": -2.21, "lower_mark_eV": -5.7, "upper_mark_eV": -0.5}}, "shares_within_0.3_eV_of_the_valence_band_top_percent": {"S 3p": 86, "Te 5s": 7, "Te 5p": 5, "the rest": 2}, "shares_within_0.3_eV_of_the_conduction_band_bottom_percent": {"Te 5p": 52, "S 3p": 34, "Te 5s": 1, "the rest": 13}, "shares_of_the_highest_filled_state_percent": {"S 3p": 83, "Te 5s": 10, "Te 5p": 4, "the rest": 3}, "shares_of_the_lowest_empty_state_percent": {"Te 5p": 58, "S 3p": 26, "the rest": 16}}, "structure": {"cell": {"a": 6.554, "b": 7.991, "c": 6.546}, "sites": [["Te", "4c", 0, 0.1032, 0.25], ["S", "8d", 0.237, 0.0727, 0.5762]], "relaxed_in": "r²SCAN+rVV10", "starting_structure": "a calculated one from the Open Quantum Materials Database"}, "ground_state": {"method": "r²SCAN+rVV10", "program": "our DFT code", "energy_above_hull_meV_per_atom": 83, "magnetic_order": "none"}, "notes_on_the_results": {"notes": ["Part of Te 5p lies far down, among the s bands, which pull its lower mark down to −12.1 eV, and can pull its centre too, which comes out at −4.95 eV, so neither is given as a value.", "The remaining notes are on the crystal's structure and ground state.", "Another structure of this formula, one built by analogy with a form of TeSe₂, in space group C2, lies 30 meV per atom below the crystal."]}, "run_times": {"this_property": ["Our DFT code, r²SCAN+rVV10 single point with density of states (12 atoms, 4×4×4 k-mesh, 567-point k-mesh for the density of states): 20 s on 16 vCPUs (AMD EPYC)."]}}